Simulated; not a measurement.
{"formula": "K2Te2O5", "space_group": "P2_1/c", "property": "band gap under pressure", "method": {"name": "r²SCAN, from cells of slightly less and more volume with the shape and atoms relaxed, at 0 K", "program": "dft", "known_error": "In our tests of r²SCAN on nine mostly stiff crystals without moments, the gap's dE/d ln V was on average 1.0 eV from the measured one and its dE/dP 7 meV per GPa, though a soft crystal's error per GPa can be many times that."}, "notes": ["The slopes leave out spin–orbit coupling, which can change them.", "The remaining notes are on the crystal's structure and ground state.", "The gap in r²SCAN is typically 20 to 30% too narrow, by our tests."], "values": {"gap_slope_with_pressure_meV_per_GPa": -55.5, "gap_slope_with_log_volume_eV": 1.76, "least_direct_gap_slope_with_log_volume_eV": 1.56, "hydrostatic_bulk_modulus_GPa": 31.7}, "structure": {"cell": {"a": 7.749, "b": 15.253, "c": 5.489, "beta": 94.09}, "sites": [["K", "4e", 0.1188, 0.1814, 0.2363], ["K", "4e", 0.3726, 0.0675, 0.7667], ["Te", "4e", 0.1204, 0.5627, 0.7515], ["Te", "4e", 0.4165, 0.6835, 0.1956], ["O", "4e", 0.0519, 0.146, 0.7264], ["O", "4e", 0.1439, 0.5614, 0.4169], ["O", "4e", 0.3173, 0.6358, 0.8382], ["O", "4e", 0.4335, 0.0904, 0.267], ["O", "4e", 0.4445, 0.2448, 1.0019]], "relaxed_in": "r²SCAN", "starting_structure": "a calculated one from the Materials Project"}, "ground_state": {"method": "r²SCAN", "program": "dft", "energy_above_hull_meV_per_atom": 0, "band_gap_eV": 3.85, "band_gap_with_spin_orbit_eV": 3.83, "magnetic_order": "none"}, "notes_on_the_results": {"notes": ["With 2% less and more volume (steps of 0.02 in ln V), and the shape and atoms relaxed, the pressure changes by +0.67 and −0.59 GPa, which is a bulk modulus of 31.7 GPa. Each 1% of volume changes a by 0.31%, b by 0.38% and c by 0.32%, and the angles too.", "The r²SCAN gap changes by −36 meV when squeezed and by +34 meV when stretched, so dE/d ln V is 1.76 eV and dE/dP is −55.5 meV per GPa.", "The least direct gap changes by −32 meV when squeezed and by +30 meV when stretched, so its dE/d ln V is 1.56 eV and its dE/dP is −49.3 meV per GPa."]}, "run_times": {"this_property": ["r²SCAN relaxation in a fixed cell, 7 runs (36 atoms, 64 k-points): from 47 s (3 steps) to 1.9 min (7 steps) on 16 vCPUs (Intel Xeon), summing to 10 min.", "r²SCAN single point with band energies, 3 runs (36 atoms, 18 k-points, bands at 57 k-points): 26 to 30 s each on 16 vCPUs, summing to 82 s.", "Together these used 3.1 vCPU-hours."]}}